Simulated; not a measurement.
{"formula": "WPd2Ag", "space_group": "P4/mmm", "property": "electric field gradients and quadrupole couplings", "method": {"name": "r²SCAN", "program": "dft", "known_error": "In our tests on 74 crystals, 83 quadrupole couplings of various elements lay typically 10% from the measured ones, and within 25% four times in five, though small ones can be far off."}, "notes": ["Spin–orbit coupling is left out, which can move the gradients at and beside W. In our tests it moved some heavy elements' by next to nothing, and Bi's in Bi₂Se₃ by over half."], "caution": "Some of these results are doubtful; see the notes after them.", "values": {"sites": null}, "structure": {"cell": {"a": 2.789, "c": 7.991}, "sites": [["W", "1a", 0, 0, 0], ["Pd", "2h", 0.5, 0.5, 0.2367], ["Ag", "1b", 0, 0, 0.5]], "relaxed_in": "r²SCAN", "starting_structure": "a calculated one from the Alexandria database"}, "ground_state": {"method": "r²SCAN", "program": "dft", "energy_above_hull_meV_per_atom": 59, "magnetic_order": "none"}, "notes_on_the_results": {"notes": ["The gradients are for atoms at rest. Vzz is the tensor's principal value of largest size, in 10²¹ V/m², and η its asymmetry. C_Q is the size of eQVzz/h, for ¹⁰⁵Pd, which has spin 5/2 and Q = +660 mb (Stone, IAEA, INDC(NDS)-0833, 2021). None is given as a value, since a gradient at Pd didn't settle.", "The gradient at Pd didn't settle, since its Vzz of about −0.13 changes by 0.06 on a coarser mesh of k-points.", "Vzz at other sites: W +4.95, Ag +3.24.", "At another element's site that isn't called unsure, a coarser mesh of k-points may change the gradient by up to a quarter, or by 0.04 × 10²¹ V/m² where it is small."]}, "run_times": {"this_property": ["r²SCAN single point with electric field gradients (4 atoms, 15,680 k-points): 17 s on 16 vCPUs (AMD EPYC).", "r²SCAN single point with electric field gradients (4 atoms, 6,174 k-points): 25 s on 4 vCPUs (AMD EPYC).", "Together these used 6.2 vCPU-minutes."]}}